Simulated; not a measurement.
{"series": "Ions by the loss of L from ZnMe2L (L neutral), in the gas", "what_changes": "the ligand L", "about": "These values are gathered from the members' own records, and the series may have further members that aren't given here. A pair of members is compared in the methods that have both. The methods disagree on it if two put it in opposite orders, each by more than any stated margin, and it's otherwise too close to tell if one is within that margin. Signs are counted likewise. A percentage is null where the mean size is within the margin. Agreement between methods doesn't show that they're right.", "quantities": [{"quantity": "the threshold at 0 K of dissociative ionisation, in eV", "methods_and_checks": ["A threshold is the least energy that an electron has to bring for the parts at rest, with no barrier or resonance calculated, and a negative one means that the step gives out energy. Single points in PySCF, in a triple-zeta basis with diffuse functions (quadruple zeta for CCSD(T)), on ωB97X-D3(BJ) structures, with a shared spin–orbit shift and, unless the value is vertical, zero-point energy. A member may never have been made. Each ion has the lowest form that any start reached. Other isomers weren't searched for, and may lie lower. The check that follows covers only the members that are marked as within it. On 16 measured thresholds of dissociative ionisation (of halomethanes, three hydrides and three carbonyls), ωB97M-V is off by a mean of 0.25 eV (2.1%), which passes the limit of 3% that was set beforehand, as do its trends."], "members": [{"member": "e⁻ + ZnMe2(PH3) → ZnMe2⁺ + PH3 + 2 e⁻ (L = PH3, phosphine)", "ωB97M-V": 9.08, "PBE0-D3(BJ)": 8.89, "r²SCAN-D4": 8.83, "B2GP-PLYP-D3(BJ)": 8.98, "CCSD(T)": 9.07}, {"member": "e⁻ + ZnMe2(PMe3) → ZnMe2⁺ + PMe3 + 2 e⁻ (L = PMe3, trimethylphosphine)", "ωB97M-V": 9.29, "PBE0-D3(BJ)": 9.15, "r²SCAN-D4": 9.08, "B2GP-PLYP-D3(BJ)": 9.22}, {"member": "e⁻ + ZnMe2(NH3) → ZnMe2⁺ + NH3 + 2 e⁻ (L = NH3, ammine)", "ωB97M-V": 9.3, "PBE0-D3(BJ)": 9.07, "r²SCAN-D4": 9.03, "B2GP-PLYP-D3(BJ)": 9.16, "CCSD(T)": 9.3}, {"member": "e⁻ + ZnMe2(NHMe2) → ZnMe2⁺ + HNMe2 + 2 e⁻ (L = NHMe2, dimethylamine)", "ωB97M-V": 9.42, "PBE0-D3(BJ)": 9.18, "r²SCAN-D4": 9.16, "B2GP-PLYP-D3(BJ)": 9.31, "CCSD(T)": 9.49}, {"member": "e⁻ + ZnMe2(NMe3) → ZnMe2⁺ + NMe3 + 2 e⁻ (L = NMe3, trimethylamine)", "ωB97M-V": 9.43, "PBE0-D3(BJ)": 9.17, "r²SCAN-D4": 9.15, "B2GP-PLYP-D3(BJ)": 9.33}, {"member": "e⁻ + ZnMe2(py) → ZnMe2⁺ + pyridine + 2 e⁻ (L = py, pyridine)", "ωB97M-V": 9.41, "PBE0-D3(BJ)": 9.18, "r²SCAN-D4": 9.15, "B2GP-PLYP-D3(BJ)": 9.31}, {"member": "e⁻ + ZnMe2(NCMe) → ZnMe2⁺ + MeCN + 2 e⁻ (L = NCMe, acetonitrile)", "ωB97M-V": 9.19, "PBE0-D3(BJ)": 8.96, "r²SCAN-D4": 8.91, "B2GP-PLYP-D3(BJ)": 9.08, "CCSD(T)": 9.22}, {"member": "e⁻ + ZnMe2(OMe2) → ZnMe2⁺ + Me2O + 2 e⁻ (L = OMe2, dimethyl ether)", "ωB97M-V": 9.28, "PBE0-D3(BJ)": 9.02, "r²SCAN-D4": 9.0, "B2GP-PLYP-D3(BJ)": 9.16, "CCSD(T)": 9.33}, {"member": "e⁻ + ZnMe2(thf) → ZnMe2⁺ + THF + 2 e⁻ (L = thf, tetrahydrofuran)", "ωB97M-V": 9.32, "PBE0-D3(BJ)": 9.05, "r²SCAN-D4": 9.02, "B2GP-PLYP-D3(BJ)": 9.2}, {"member": "e⁻ + ZnMe2(SMe2) → ZnMe2⁺ + Me2S + 2 e⁻ (L = SMe2, dimethyl sulfide)", "ωB97M-V": 9.25, "PBE0-D3(BJ)": 9.05, "r²SCAN-D4": 9.01, "B2GP-PLYP-D3(BJ)": 9.15, "CCSD(T)": 9.27}], "agreement": {"margin": 0.05, "all methods": {"on_each_member's_sign": {"agree": 10, "disagree": 0}, "on_each_pair's_order": {"agree": 28, "disagree": 0, "too_close_to_tell": 17}}, "PBE0-D3(BJ) against ωB97M-V": {"on_each_member's_sign": {"agree": 10, "disagree": 0}, "on_each_pair's_order": {"agree": 29, "disagree": 0, "too_close_to_tell": 16}, "mean_difference": -0.225, "mean_absolute_difference_as_percent_of_the_mean_size": 2.4, "mean_absolute_difference_in_changes_between_members_as_percent_of_their_mean_size": 35.0}, "r²SCAN-D4 against ωB97M-V": {"on_each_member's_sign": {"agree": 10, "disagree": 0}, "on_each_pair's_order": {"agree": 32, "disagree": 0, "too_close_to_tell": 13}, "mean_difference": -0.263, "mean_absolute_difference_as_percent_of_the_mean_size": 2.8, "mean_absolute_difference_in_changes_between_members_as_percent_of_their_mean_size": 23.0}, "B2GP-PLYP-D3(BJ) against ωB97M-V": {"on_each_member's_sign": {"agree": 10, "disagree": 0}, "on_each_pair's_order": {"agree": 32, "disagree": 0, "too_close_to_tell": 13}, "mean_difference": -0.107, "mean_absolute_difference_as_percent_of_the_mean_size": 1.2, "mean_absolute_difference_in_changes_between_members_as_percent_of_their_mean_size": 16.0}, "CCSD(T) against ωB97M-V": {"on_each_member's_sign": {"agree": 6, "disagree": 0}, "on_each_pair's_order": {"agree": 11, "disagree": 0, "too_close_to_tell": 4}, "mean_difference": 0.0267, "mean_absolute_difference_as_percent_of_the_mean_size": 0.3, "mean_absolute_difference_in_changes_between_members_as_percent_of_their_mean_size": 27.2}}}]}